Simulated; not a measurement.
{"formula": "BaMn2(PO4)2", "space_group": "C2", "property": "effective masses", "method": {"name": "r²SCAN+U without spin–orbit coupling or phonons, as the bare bands' conductivity masses, averaged over each edge's carriers at 300 K", "program": "The DFT code and BoltzTraP2 26.3.1"}, "notes": ["A carrier's mass is the harmonic mean over directions.", "The distance to the next band is the least at one k-point, among the states within 0.1 eV of the edge.", "A density-of-states mass is that of one band with both spins which would hold as many carriers.", "The moments are held in their order, which a real crystal may have lost at 300 K. Another order, even of nearly the same energy, can halve or double a heavy mass.", "Values are capped at 50 mₑ. A heavier mass is only rough, and the interpolation's noise can make it far too light.", "These masses can depend strongly on the U, and with the same U two codes differed by a quarter in one of our tests. Real carriers in such a crystal may hop as small polarons, which are left out.", "Coordinates of k are in the reciprocal axes of the conventional cell.", "The remaining notes are on the crystal's structure and ground state.", "In our tests on oxides of divalent Mn or Ni, the gap in r²SCAN with a U was mostly too narrow, by up to 1.8 eV.", "r²SCAN+U can choose the wrong magnetic order, or give one to a crystal that really has none."], "caution": "Some of these results are doubtful; see the notes after them.", "values": {"electron_mass_mₑ": 0.61, "electron_masses_by_direction_mₑ": {"along a": 0.54, "along b": 0.56, "along c": 0.79}, "electron_density_of_states_mass_mₑ": 0.48, "effective_density_of_conduction_states_at_300_K_per_cm3": 8.4e+18, "conduction_bottom_at": "Γ", "distance_to_the_next_conduction_band_of_its_spin_eV": 0.02, "distance_to_the_conduction_bottom_of_the_other_spin_eV": 0.02, "hole_mass_mₑ": 9.7, "hole_masses_by_direction_mₑ": {"along a": 5.0, "along b": 9.3, "along c": "over 50"}, "hole_density_of_states_mass_mₑ": 4.4, "effective_density_of_valence_states_at_300_K_per_cm3": 2.3e+20, "valence_top_at": "zone-boundary point k = (0, 0, 0.5)", "distance_to_the_next_valence_band_of_its_spin_eV": 0.02, "distance_to_the_valence_top_of_the_other_spin_eV": 0.12}, "structure": {"cell": {"a": 9.191, "b": 5.163, "c": 25.044, "beta": 90.12}, "sites": [["Ba", "2a", 0, 0, 0], ["Ba", "4c", -0.0097, 0.9151, 0.666], ["Mn", "4c", 0.1214, 0.4799, 0.1136], ["Mn", "4c", 0.2041, 0.389, 0.4468], ["Mn", "4c", 0.1838, 0.3773, 0.7778], ["P", "4c", 0.1523, 0.4351, 0.2477], ["P", "4c", 0.1365, 0.4436, 0.5797], ["P", "4c", 0.1788, 0.4538, 0.9114], ["O", "4c", 0.0218, 0.5172, 0.4067], ["O", "4c", 0.004, 0.5025, 0.7347], ["O", "4c", 0.051, 0.553, 0.9455], ["O", "4c", 0.1146, 0.4451, 0.8543], ["O", "4c", 0.1677, 0.14, 0.2504], ["O", "4c", 0.1501, 0.1488, 0.5849], ["O", "4c", 0.1842, 0.124, 0.0847], ["O", "4c", 0.1786, 0.5385, 0.523], ["O", "4c", 0.1854, 0.5416, 0.1911], ["O", "4c", 0.222, 0.1809, 0.9311], ["O", "4c", 0.2599, 0.5825, 0.2841], ["O", "4c", 0.2613, 0.0965, 0.3828]], "relaxed_in": "r²SCAN+U (U = 1.7 eV on Mn)", "starting_structure": "a calculated one from the Open Quantum Materials Database"}, "ground_state": {"method": "r²SCAN+U", "program": "dft", "energy_above_hull_meV_per_atom": 8, "magnetic_order": "ferrimagnetic"}, "notes_on_the_results": {"notes": ["Holes, whose edge lies at the zone-boundary point k = (0, 0, 0.5): 4.97 mₑ along a, 9.29 along b and over 3800 along c, with a harmonic mean of 9.71. Their density-of-states mass, that of one band with both spins which would hold as many carriers as all their valleys do, is 4.37 mₑ. At the edge's own wavevector, the next band of its spin lies 0.02 eV lower. Among the states within 0.1 eV of the edge, that vertical distance is no smaller. The other spin's edge lies about 0.12 eV lower.", "The remaining notes are on the crystal's structure and ground state.", "The crystal lies 8 meV per atom above another structure of this formula, one from our own calculations in space group R-3.", "Its opposed Mn moments are equal, as in an antiferromagnet, and it counts as ferrimagnetic only because no symmetry relates their sites.", "In rougher runs, whose k-points may differ, another magnetic order lies only 2.6 meV per Mn above the one that is given, and has a gap in r²SCAN+U that is about 0.3 eV narrower."], "on_the_method": {"known_error": "We have no test on magnets or on bands as narrow as its holes', whose masses depend strongly on the functional and the U, and whose real carriers often hop as small polarons."}}, "run_times": {"this_property": ["r²SCAN+U single point with band energies, 5 runs (39 atoms, 80 k-points, spin-polarised): from 2.5 min (bands at 61 k-points) to 9.4 min (bands at 320 k-points) on 16 vCPUs (AMD EPYC), summing to 34 min.", "BoltzTraP2, band interpolation and Boltzmann transport (39 atoms, 12 bands, 457 irreducible k-points): 9 s on 4 vCPUs (AMD EPYC).", "Together these used 9.1 vCPU-hours."]}}